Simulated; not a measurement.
{"formula": "Ca2MgCu4", "space_group": "I4/mcm", "property": "electric field gradients and quadrupole couplings", "method": {"name": "r²SCAN", "program": "dft", "known_error": "In our tests on 74 crystals, 83 quadrupole couplings of various elements lay typically 10% from the measured ones, and within 25% four times in five, though small ones can be far off."}, "notes": ["The gradients are for atoms at rest. Vzz is the tensor's principal value of largest size. A coupling is the size of eQVzz/h, for the isotope's tabulated quadrupole moment Q (Stone, IAEA, INDC(NDS)-0833, 2021)."], "caution": "Some of these results are doubtful; see the notes after them.", "values": {"sites": {"Ca": {"Vzz_1e21_V_per_m2": -2.92, "asymmetry": 0.74, "isotope": "43Ca", "quadrupole_coupling_size_MHz": 2.88, "highest_NQR_line_MHz": 0.58}, "Mg": {"Vzz_1e21_V_per_m2": 2.07, "asymmetry": 0.0, "isotope": "25Mg", "quadrupole_coupling_size_MHz": 9.95, "highest_NQR_line_MHz": 2.99}, "Cu": {"Vzz_1e21_V_per_m2": 3.28, "asymmetry": 0.67, "Vzz_axis": "along c", "isotope": "63Cu", "quadrupole_coupling_size_MHz": 17.4, "highest_NQR_line_MHz": 9.36}}}, "structure": {"cell": {"a": 7.47, "c": 10.271}, "sites": [["Ca", "8h", 0.1636, 0.6636, 0], ["Mg", "4a", 0, 0, 0.25], ["Cu", "16l", 0.1461, 0.6461, 0.2931]], "relaxed_in": "r²SCAN", "starting_structure": "a calculated one from the Alexandria database"}, "ground_state": {"method": "r²SCAN", "program": "dft", "energy_above_hull_meV_per_atom": 71, "magnetic_order": "none"}, "notes_on_the_results": {"notes": ["By Löwdin's projections, Cu's d orbitals hold 9.80 electrons, and dxy + dx²−y² − (dxz + dyz)/2 − dz² is 0.00, with z along the axis of Vzz. These counts move charge from anions to cations, so they compare only between sites with like neighbours, and to about 0.03 electron. A positive imbalance makes Vzz more positive, but uneven p orbitals, which aren't counted, often outweigh it.", "At Ca and Mg, a coarser mesh of k-points may change the gradient by up to a quarter, or by 0.04 × 10²¹ V/m² where it is small."]}, "run_times": {"this_property": ["r²SCAN single point with electric field gradients (14 atoms, 9×9×9 k-mesh): 18 s on 16 vCPUs (Intel Xeon).", "r²SCAN single point with electric field gradients (14 atoms, 7×7×7 k-mesh): 52 s on 4 vCPUs (Intel Xeon).", "r²SCAN single point (14 atoms, 7×7×7 k-mesh): 63 s on 4 vCPUs (Intel Xeon).", "Together these used 12 vCPU-minutes."]}}